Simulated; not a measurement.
{"formula": "GeV2O6", "space_group": "P-1", "property": "dielectric response", "method": {"name": "r²SCAN+U (U = 1 eV on V) finite displacements for the vibrations and the Born charges, by forces and Berry phases, and HSE06 perturbation theory for the electronic permittivity, at 0 K, in its magnetic order", "program": "dft", "known_error": "In our tests of this method on magnetic insulators in which HSE06 gave a value, most of them with a U, the electronic permittivity was typically 5% from the measured one (12 crystals, whose mean errors reached 10%), and the static one typically 7% (15, many measured at room temperature, whose mean errors reached 21%)."}, "notes": ["Perturbation theory here doesn't take r²SCAN with spin, so the electronic permittivity is HSE06's, on the same structure.", "The indices and the reflectance, at normal incidence, hold well below the gap and above the vibrations, and the polarisability is by Clausius and Mossotti's relation. A single permittivity is a mean over directions, and the single index and the reflectance follow from the mean electronic permittivity. The principal indices are listed lowest first, and the birefringence is their spread.", "Tensors have x along a and y in the plane of a and b, and a Born tensor is that of the atom at its site's listed position, with a row for each direction of the field. An element's sites are numbered in the structure's order.", "The listed frequencies are harmonic, at Γ and transverse, with each degenerate set given once. Stability away from Γ wasn't calculated.", "The remaining notes are on the crystal's structure and ground state.", "r²SCAN+U can choose the wrong magnetic order, or give one to a crystal that really has none.", "A U can give moments to a compound with one d electron that really has none, as it does the metal SrVO₃, and VO₂, whose ions really pair."], "caution": "Some of these results are doubtful; see the notes after them.", "structure": {"cell": {"a": 2.872, "b": 4.644, "c": 7.082, "alpha": 87, "beta": 80.5, "gamma": 88.59}, "sites": [["Ge", "1a", 0, 0, 0], ["V", "2i", 0.327, 0.4679, 0.3147], ["O", "2i", 0.0678, 0.3112, 0.8108], ["O", "2i", 0.2268, 0.7052, 0.5499], ["O", "2i", 0.4414, 0.1736, 0.1258]], "relaxed_in": "r²SCAN+U (U = 1 eV on V)", "starting_structure": "a calculated one from the Alexandria database"}, "values": {"static_permittivity": 27.6, "electronic_permittivity": 5.14, "ionic_permittivity": 22.5, "refractive_index": 2.27, "principal_refractive_indices": [1.988, 2.229, 2.55], "birefringence": 0.562, "reflectance_below_the_gap": 0.15, "electronic_polarisability_Å3_per_formula_unit": 12.9, "static_permittivity_tensor": [[43.7, -5.4, 10.3], [-5.4, 12.7, 1.9], [10.3, 1.9, 26.4]], "electronic_permittivity_tensor": [[6.29, -0.4, 0.49], [-0.4, 4.08, 0.15], [0.49, 0.15, 5.06]], "born_charges_e": [{"site": "Ge", "mean": 4.99, "tensor": [[4.36, -0.69, 0.66], [0.02, 5.27, -0.44], [0.01, -0.68, 5.35]]}, {"site": "V", "mean": 4.95, "tensor": [[6.99, -0.65, 0.96], [-0.63, 3.08, 0.59], [0.92, 0.65, 4.76]]}, {"site": "O1", "mean": -2.48, "tensor": [[-3.09, 0.57, -0.64], [0.53, -2.1, 0.94], [-0.55, 1.14, -2.25]]}, {"site": "O2", "mean": -2.5, "tensor": [[-4.02, 0.24, -0.43], [0.07, -1.01, -0.13], [-0.4, -0.16, -2.47]]}, {"site": "O3", "mean": -2.46, "tensor": [[-2.06, 0.19, -0.21], [0.02, -2.61, -1.17], [0.03, -1.29, -2.72]]}], "infrared_active_frequencies_cm-1": [160, 250, 273, 294, 327, 351, 430, 449, 530, 573, 642, 744], "permittivity_that_each_adds": [3.45, 5.21, 2.59, 3.8, 1.4, 3.33, 0.72, 0.71, 0.31, 0.26, 0.52, 0.2], "other_optical_frequencies_cm-1": [134, 179, 264, 313, 343, 420, 456, 490, 519, 609, 650, 843], "highest_polar_longitudinal_frequency_cm-1": 888}, "ground_state": {"method": "r²SCAN+U", "program": "dft", "energy_above_hull_meV_per_atom": 61, "magnetic_order": "ferromagnetic", "kind_of_order_is_decided_in_this_method": false}, "notes_on_the_results": {"notes": ["Of the 22.5 that the ions add to the mean permittivity, 5.21 comes from the vibration at 250 cm⁻¹ (kinetic energy 44% O, 44% Ge and 12% V), 3.80 from that at 294 cm⁻¹ (81% O and 11% V) and 3.45 from that at 160 cm⁻¹ (45% V, 44% Ge and 11% O). The polar vibrations' mean frequency, weighted by what each adds and taken over inverse squares, is 254 cm⁻¹.", "The lowest optical vibration's kinetic energy is 83% O and 17% V, and the highest one's 93% O.", "Where the gap without exact exchange is narrow or closed, as it is here, HSE06's electronic permittivity can be far off.", "The structure's symmetry forbids piezoelectricity.", "For comparison, the crystal was relaxed again and calculated wholly in PBEsol, with a U of 2.4 eV on V. Its volume there is 0.3% larger. That gives a mean electronic permittivity of 6.59 and a static one of 27.6, with the lowest vibration at 127 cm⁻¹. That relaxation, and any run in PBEsol with phonons or Berry phases, count in this record's times, but not in its values.", "The remaining notes are on the crystal's structure and ground state.", "The magnetic order is undecided, since the lowest states are too close to rank with confidence.", "The gap depends on the order: in r²SCAN+U and on the same k-points, another state, with opposed spins and no net moment, has a gap that is 0.18 eV wider."]}, "run_times": {"this_property": ["r²SCAN+U finite-difference Γ-point phonons with their ground state (9 atoms, 264 k-points, spin-polarised): 6.8 min on 16 vCPUs (AMD EPYC).", "r²SCAN+U single point with Berry-phase polarisation, 28 runs (9 atoms, 624 k-points, spin-polarised): 61 to 90 s each on 16 vCPUs (AMD EPYC), summing to 36 min.", "HSE06 single point (9 atoms, 96 k-points, spin-polarised): 2.7 min on 16 vCPUs (AMD EPYC).", "HSE06 DFPT permittivity and Born charges with their ground state (9 atoms, 96 k-points, 128-point k-mesh for the field's response in a reduced basis, 288-point k-mesh for the sum of the electric susceptibility, 30-point k-mesh for the exact exchange in that response, spin-polarised): 58 min on 16 vCPUs (AMD EPYC).", "PBEsol+U single point, 5 runs (9 atoms, spin-polarised): from 5 s (56 k-points, light settings) to 17 s (416 k-points) on 4 vCPUs, summing to 47 s.", "PBEsol+U single point (9 atoms, 448 k-points, spin-polarised): 8 s on 16 vCPUs (AMD EPYC).", "PBEsol+U search for the lowest filling of the orbitals, 2 runs (9 atoms, 30 k-points, spin-polarised, light settings): 3 to 7 s each on 4 vCPUs (AMD EPYC).", "PBEsol+U relaxation (9 atoms, 200 k-points, spin-polarised, 10 steps): 51 s on 4 vCPUs (Intel Xeon 6975P-C).", "PBEsol+U single point with band energies, 2 runs (9 atoms, 416 k-points, spin-polarised): 17 s (bands at 30 k-points) and 36 s (bands at 680 k-points) on 4 vCPUs (Intel Xeon 6975P-C).", "PBEsol+U DFPT Γ-point phonons, permittivity and Born charges with their ground state (9 atoms, 264 k-points, 288-point k-mesh for the field's response in a reduced basis, 576-point k-mesh for the sum of the electric susceptibility, spin-polarised): 5.5 min on 16 vCPUs (AMD EPYC).", "Together these used 29 vCPU-hours."]}}